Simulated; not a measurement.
{"formula": "ScFeCo2C", "space_group": "P4/mmm", "property": "optical response and colour of a metal", "method": {"name": "r²SCAN", "program": "dft", "known_error": "In our tests on 21 metals, its reflectance near 633 nm missed the measured one by 4 percentage points in the median, but by 19 to 28 in copper, TiN and AuAl₂, and in an earlier test by 38 in VN."}, "notes": ["The spectrum is that of independent particles, without local fields or spin–orbit coupling. The free electrons' damping isn't calculated, but taken as 0.1 eV. The transitions between bands are smeared by 0.1 eV, and their lifetimes, which would smooth peaks and dips, are left out.", "A reflectance is a flat surface's at normal incidence, and the colour is that of its mirror reflection in daylight. They and ε are means over polarisations. The film is free-standing and has that mean ε, and the sunlight is AM1.5G. The sphere is far smaller than the wavelength, and a value for a range is a mean over photon energy.", "These are the figures of the magnetic order that is given, and can change much with that order. The plasma energy and colour can be far off if the moments are false. Its magnetic order, with its orbitals, has less symmetry than the structure, and so adds to any difference between polarisations. Domains, or warmth, would average that part out.", "The lowest plasmon is taken as the first energy at which ε₁ rises through zero with an ε₂ under 2, or under 5 if that zero is sharp. The strongest peak of energy loss can lie far higher. Over 8 eV ε₁ often grazes zero, so the plasmon can be many eV wide, and another zero could have counted. Its energy hasn't been tested against measurement.", "The remaining notes are on the crystal's structure and ground state.", "r²SCAN puts the magnetic metals Cr, Fe and Co too low in energy beside many of their compounds, so one that has been made can seem unstable, most of all where that element is among its competing phases.", "r²SCAN can give a metal moments that are too large, or that the real one lacks, and can choose the wrong order."], "caution": "The crystal's structure or ground state is in some doubt; see the notes after the results.", "structure": {"cell": {"a": 3.835, "c": 3.831}, "sites": [["Sc", "1a", 0, 0, 0], ["Fe", "1c", 0.5, 0.5, 0], ["Co", "2e", 0, 0.5, 0.5], ["C", "1d", 0.5, 0.5, 0.5]], "relaxed_in": "r²SCAN", "starting_structure": "a calculated one from the Alexandria database"}, "values": {"unscreened_plasma_energy_of_free_electrons_eV": 1.55, "least_unscreened_plasma_energy_over_polarisations_eV": 1.1, "polarisation_of_plasmon_and_onset": "across c", "lowest_plasmon_eV": 11.18, "interband_onset_eV": null, "reflectance_percent": {"450 nm": 47, "550 nm": 50, "633 nm": 48, "650 nm": 48}, "permittivity_at_633_nm": {"ε1": 8.3, "ε2": 20}, "interband_ε2": {"0.5 eV": 56, "0.75 eV": 47, "1 eV": 28, "1.25 eV": 28, "1.5 eV": 19, "2 eV": 20, "3 eV": 16, "5 eV": 8.1}, "colour_CIELAB": {"L*": 76, "a*": 0, "b*": 2, "C*": 2}, "sunlight_absorbed_by_an_opaque_piece_percent": 48, "daylight_through_a_10_nm_film_percent": 23, "width_of_hyperbolic_range_eV": 0.0, "absorption_of_a_small_sphere_in_water_um2_per_um3": {"400 to 700 nm": 12, "700 to 1350 nm": 5.0}, "mean_interband_ε2_from_800_to_2500_nm": 34}, "ground_state": {"method": "r²SCAN", "program": "dft", "energy_above_hull_meV_per_atom": 224, "magnetic_order": "antiferromagnetic"}, "notes_on_the_results": {"notes": ["The free electrons' plasma energy is 1.55 eV (1.7 across c and 1.1 along c). The plasmon is given for light polarised across c, where the crystal conducts best. That polarisation's ε₁ first rises through zero at 0.15 eV, but with an ε₂ of 121 that is too damped to count as a plasmon. The lowest zero that is sharp, or has little loss, is the plasmon at 11.18 eV.", "Up to 8 eV, the mean ε₂ of the transitions between bands has a local peak of 8.4 at 7.5 eV. For light polarised across c, the ε₂ of the transitions between bands is already over 1 at 0.3 eV, the lowest energy that is looked at, so no onset is given. A clear window, in which it stays under 1 just above the plasmon, is looked for only where the plasmon lies under 5 eV.", "At 633 nm, depending on the polarisation, it reflects 46% across c and 54% along c, a contrast of 8 points.", "The absorption of a small sphere of it in water has no strong, clear peak between 0.5 and 5 eV, but rises to 63 μm² per μm³ by 5 eV. The sphere's plasmon needs ε₁ near −3.5 and a small ε₂.", "From 6.83 eV to 7.47 eV, ε₁ is negative for one polarisation and positive for another, and that is the widest of several such stretches. But to count as hyperbolic it has to be larger in size than ε₂ in both, and no such range is 0.05 eV wide. Within that stretch it comes nearest at 7.12 eV, where ε is 0.62 + 6.2i across c and −0.30 + 6.3i along c.", "The remaining notes are on the crystal's structure and ground state.", "In its magnetic order, a distortion shifts atoms by up to 0.03 Å, which is averaged out in the structure that is given."]}, "run_times": {"this_property": ["r²SCAN single point with independent-particle optics (10 atoms, 810 k-points, 405-point k-mesh for the optics, 145 bands, k·p interpolation between the k-points, spin-polarised): 3.7 min on 4 vCPUs (AMD EPYC)."]}}